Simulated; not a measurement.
{"formula": "Sr3BO5", "space_group": "I4/mcm", "property": "Bader charges", "method": {"name": "r²SCAN, with Bader's analysis of the density", "program": "our DFT code", "known_error": "In our tests on over 100 crystals, our DFT code's and VASP's mean charges of an element differed by 0.01 e in the median, and by about 0.3 e at most, in perchlorates, where our DFT code's match a calculation with all the electrons."}, "notes": ["A Bader charge is not an oxidation state: in a salt it's usually smaller, and in an alloy it also counts how the atoms share the space.", "Our own script averages the atoms' charges, and gives any maximum of the density on a bond between two like atoms of a non-metal or metalloid to those atoms.", "Electrons between the atoms, as in an electride, count as an atom's unless the density has a maximum there.", "The remaining notes are on the crystal's structure and ground state.", "r²SCAN can give a metal moments that are too large, or that the real one lacks, and can choose the wrong order."], "caution": "The crystal's structure or ground state is in some doubt; see the notes after the results.", "structure": {"cell": {"a": 6.781, "c": 10.299}, "sites": [["Sr", "4a", 0, 0, 0.25], ["Sr", "8h", 0.1806, 0.6806, 0], ["B", "4b", 0, 0.5, 0.25], ["O", "4c", 0, 0, 0], ["O", "16l", 0.1223, 0.6223, 0.3378]], "relaxed_in": "r²SCAN", "starting_structure": "a calculated one from the Alexandria database"}, "values": {"mean_charges_e": {"Sr": 1.59, "B": 2.41, "O": -1.44}, "mean_basin_volumes_Å3": {"Sr": 15.8, "B": 1.2, "O": 14.0}}, "ground_state": {"method": "r²SCAN", "program": "our DFT code", "energy_above_hull_meV_per_atom": 97, "magnetic_order": "ferromagnetic", "kind_of_order_is_decided_in_this_method": false}, "notes_on_the_results": {"notes": ["The remaining notes are on the crystal's structure and ground state.", "The magnetic order is undecided, since the lowest states are too close to rank with confidence.", "The crystal's carriers and moments are those of holes in its anions' p bands. A functional without exact exchange spreads such holes too far, and so can a hybrid on the same symmetric structure. A real crystal would probably trap them, on single anions or in bonds between two, and not be a magnetic metal."]}, "run_times": {"this_property": ["Our DFT code, r²SCAN single point with Bader charges (18 atoms, 432 k-points, spin-polarised): 29 s on 16 vCPUs (AMD EPYC)."]}}